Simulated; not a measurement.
{"formula": "K3NaTh2O6", "space_group": "C2/c", "property": "Bader charges", "method": {"name": "r²SCAN, with Bader's analysis of the density", "program": "our DFT code", "known_error": "In our tests on over 100 crystals, our DFT code's and VASP's mean charges of an element differed by 0.01 e in the median, and by about 0.3 e at most, in perchlorates, where our DFT code's match a calculation with all the electrons."}, "notes": ["A Bader charge is not an oxidation state: in a salt it's usually smaller, and in an alloy it also counts how the atoms share the space.", "Our own script averages the atoms' charges, and gives any maximum of the density on a bond between two like atoms of a non-metal or metalloid to those atoms.", "The values leave out spin–orbit coupling.", "The remaining notes are on the crystal's structure and ground state.", "The gap in r²SCAN is typically 20 to 30% too narrow, by our tests.", "With spin–orbit coupling a gap in r²SCAN is usually too narrow, so it needn't be nearer the real one than the gap without."], "structure": {"cell": {"a": 6.292, "b": 10.904, "c": 12.613, "beta": 99.54}, "sites": [["K", "4c", 0.25, 0.25, 0], ["K", "8f", 0.2326, 0.0776, 0.4998], ["Na", "4e", 0, 0.9164, 0.25], ["Th", "4e", 0, 0.2506, 0.25], ["Th", "4e", 0, 0.5833, 0.25], ["O", "8f", 0.0991, 0.4166, 0.1517], ["O", "8f", 0.151, 0.2671, 0.6521], ["O", "8f", 0.1503, 0.0995, 0.1527]], "relaxed_in": "r²SCAN", "starting_structure": "a measured one from the Crystallography Open Database"}, "values": {"mean_charges_e": {"K": 0.82, "Na": 0.87, "Th": 2.63, "O": -1.43}, "mean_basin_volumes_Å3": {"K": 19.7, "Na": 9.4, "Th": 18.7, "O": 17.9}}, "ground_state": {"method": "r²SCAN", "program": "our DFT code", "energy_above_hull_meV_per_atom": 3, "magnetic_order": "none"}, "run_times": {"this_property": ["Our DFT code, r²SCAN single point with Bader charges (24 atoms, 108 k-points): 15 s on 16 vCPUs (AMD EPYC)."]}}